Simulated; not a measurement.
{"formula": "MgCdO2", "space_group": "Cm", "property": "point defect", "of": {"defect": "Mg on Cd's site", "site": ["Cd", "2a", 0.7488, 0, 0.2342]}, "method": {"name": "HSE06 supercell at one k-point, with the atoms held where r²SCAN left them after a search in PBEsol, and corrected for its size", "program": "VASP 6.6.1, with our DFT code for the band gap and the permittivities, and pydefect 0.10.1 for the correction"}, "notes": ["An electron that might trap itself beside it wasn't sought. Only the nearest neighbours are listed, so longer bonds may be left out.", "The remaining notes are on the crystal's structure and ground state.", "The gap of an oxide of Zn, Cd, In or tetravalent Sn in r²SCAN is often half the real one."], "caution": "Some of these results are doubtful; see the notes after them.", "values": {"host_band_gap_eV": 2.42, "stable_charges": [0], "further_charges_may_be_stable": true, "transition_levels": []}, "structure": {"cell": {"a": 11.229, "b": 3.363, "c": 5.952, "beta": 99.67}, "sites": [["Mg", "2a", 0, 0, 0], ["Mg", "2a", 0.2581, 0, 0.7583], ["Cd", "2a", 0.5074, 0, 0.5137], ["Cd", "2a", 0.7488, 0, 0.2342], ["O", "2a", 0.0811, 0, 0.7308], ["O", "2a", 0.3088, 0, 0.4593], ["O", "2a", 0.549, 0, 0.1668], ["O", "2a", 0.8222, 0, 0.9148]], "relaxed_in": "r²SCAN", "starting_structure": "a calculated one from the Alexandria database"}, "ground_state": {"method": "r²SCAN", "program": "our DFT code", "energy_above_hull_meV_per_atom": 121, "magnetic_order": "none"}, "notes_on_the_results": {"notes": ["Charges from +2 to −2 were calculated, in a supercell of 72 atoms whose images lie 10.1 Å apart. There, at one mean-value k-point, away from Γ, VASP relaxed 18 defect structures with PBEsol, and then, with r²SCAN, the best at each charge that the defect held. A relaxation stops, often at its first step in the second functional, once it is predicted to gain under 4 meV more in the first or 8 meV in the second, and that gain is counted. One that runs out of steps may have up to 50 meV left. The size correction (after Kumagai and Oba) uses a static permittivity of 7.3 to 8.1 by axis. Of two sites it is on the one that is lowest at a charge of 0, by 0.01 eV in PBEsol. Its other charges were started only there, and on another site its levels may differ.", "VASP then ran HSE06 on two of the defect's structures and on the perfect cell, with the atoms held. Those are the states that were stable in r²SCAN or might become so, and the hybrid hasn't tested any other charge. The valence-band top is the perfect cell's highest level, moved by r²SCAN's step from its k-point to the true top, and the gap of 2.4 eV is HSE06's by our DFT code.", "The study in r²SCAN has these doubts. A hole traps itself beside it by 0.04 eV, and in the perfect crystal by perhaps 0.16 eV, so the defect hardly binds it, and the energy and levels at a charge of +1 aren't counted. The hybrid ran only on its structures, so a level beside a charge of +1 isn't settled here either.", "The defect is neutral at every Fermi level, with no level found in the gap. No positive state was found to be stable in the gap (though the crossing (+1/0) lies only 0.25 eV inside the valence band). No negative state was found to be stable in the gap.", "Counting from the valence-band top, the study from r²SCAN's energies, in the same gap, has (+1/0) at 0.04 eV. That study's energy at a charge of +1 isn't plain r²SCAN's, whose self-interaction tends to spread a carrier. The trapped hole's energy is taken from its orbital, as calculated in the same structure without that carrier. Not all of that study's levels are settled.", "At a charge of 0, it has 4 O at 1.99 to 2.03 Å, where Cd had 4 O at 2.18 to 2.21 Å.", "HSE06 often makes so wide a gap too narrow, by a few tenths of an eV or, in the widest, by over 2 eV, so levels may lie further from one edge or both than is given, and one just inside the true gap may be missed.", "The remaining notes are on the crystal's structure and ground state.", "Another structure of this formula, one from OQMD in space group R-3m, lies 62 meV per atom below the crystal."], "on_the_method": {"known_error": "This sort of defect wasn't checked systematically, but donors' levels deeper than 0.1 eV were 0.3 eV from measured ones on average, and anion vacancies' 0.5 eV."}}, "run_times": {"this_property": ["Our DFT code, r²SCAN single point (8 atoms, 80 k-points): 5 s on 4 vCPUs (AMD EPYC).", "Our DFT code, HSE06 single point (8 atoms, 128 k-points): 41 s on 16 vCPUs (AMD EPYC).", "Our DFT code, r²SCAN single point with band energies (8 atoms, 225 k-points, bands at 4 k-points): 7 s on 4 vCPUs (AMD EPYC).", "Our DFT code, r²SCAN DFPT Γ-point phonons, permittivity and Born charges with their ground state (8 atoms, 216 k-points, further k-points of its own for the field's response): 83 s on 16 vCPUs (AMD EPYC).", "pydefect, finite-size charge corrections, 20 runs: 2 to 4 s each on 4 vCPUs, summing to 50 s.", "Its runs, timed or not, include those on the perfect crystal, and the semilocal search for the defect's structures."]}}